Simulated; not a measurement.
{"formula": "LiSn", "space_group": "I4_1/amd", "property": "plasma frequency and Fermi velocity", "method": {"name": "r²SCAN", "program": "The DFT code and BoltzTraP2 26.3.1", "known_error": "In our tests on 28 metals, its plasma frequencies missed the measured ones by 13% in the median and were mostly too high, most of all in the magnets Fe and FeSn, at 1.7 and 2.6 times the measured."}, "notes": ["BoltzTraP2 interpolated the bands from 1380 irreducible k-points. The sums over the Fermi surface are at 300 K, without spin–orbit coupling. The plasma frequency is Drude's, unscreened. All electrons are taken to have one mean free path λ, which isn't calculated. Correlations that make electrons heavier are left out."], "structure": {"origin_choice": 2, "cell": {"a": 4.436, "c": 25.726}, "sites": [["Li", "4a", 0, 0.75, 0.125], ["Li", "8e", 0, 0.25, 0.0374], ["Sn", "4b", 0, 0.25, 0.375], ["Sn", "8e", 0, 0.25, 0.204]], "relaxed_in": "r²SCAN", "starting_structure": "a calculated one from the Materials Project"}, "values": {"plasma_frequency_eV": 4.81, "rms_fermi_velocity_1e5_m_per_s": 9.03, "resistivity_times_mean_free_path_1e-16_ohm_m2": 20.1, "lowest_plasma_frequency_eV": 4.78, "highest_plasma_frequency_eV": 4.83, "resistivity_times_mean_free_path_along_best_axis_1e-16_ohm_m2": 19.9, "resistivity_times_mean_free_path_along_worst_axis_1e-16_ohm_m2": 20.7}, "ground_state": {"method": "r²SCAN", "program": "dft", "energy_above_hull_meV_per_atom": 0, "magnetic_order": "none"}, "notes_on_the_results": {"notes": ["The plasma frequency is 4.83 eV in the ab plane and 4.78 along c, with a root mean square of 4.81. On their own k-mesh, these sums have 0.23 states per eV and atom at the Fermi level.", "The resistivity times λ is 19.9 × 10⁻¹⁶ Ω m² in the ab plane and 20.7 along c, with a harmonic mean of 20.1."]}, "run_times": {"this_property": ["r²SCAN single point with band energies (12 atoms, 243 k-points, bands at 40 k-points): 12 s on 4 vCPUs (AMD EPYC).", "r²SCAN single point with band energies, 8 runs (12 atoms, 243 k-points): from 13 s (bands at 108 k-points) to 57 s (bands at 1,380 k-points) on 16 vCPUs (AMD EPYC), summing to 3.0 min.", "BoltzTraP2, band interpolation and Boltzmann transport, 5 runs (12 atoms, 7 bands): from 6 s (40 irreducible k-points) to 23 s (1,380 irreducible k-points) on 4 vCPUs (Intel Xeon), summing to 65 s.", "Together these used 54 vCPU-minutes."]}}